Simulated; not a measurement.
{"formula": "SrCoF5", "space_group": "C2/c", "property": "altermagnetism and spin splitting", "method": {"name": "r²SCAN+U (U = 2.3 eV on Co)", "program": "dft", "known_error": "Its classing of a given order agreed with a second analysis for all 137 antiferromagnets in our tests, and r²SCAN overstated the largest splitting by 40% in the one metal that we set against photoemission (Yang et al., arXiv:2405.12575)."}, "notes": ["These values belong to the calculated collinear order, which may well not be the real one, and another order would have others.", "A mean splitting is over a k-mesh with points where symmetry allows no splitting, which in our tests made it typically 5% too low, and can hide most of a small one.", "The remaining notes are on the crystal's structure and ground state.", "In our tests on five chlorides and bromides, the gap in r²SCAN with a U was up to 1.5 eV too narrow. We have tested no fluoride, whose gap may be several eV too narrow.", "r²SCAN+U can choose the wrong magnetic order, or give one to a crystal that really has none."], "caution": "Some of these results are doubtful; see the notes after them.", "structure": {"cell": {"a": 9.311, "b": 6.69, "c": 7.828, "beta": 114.82}, "sites": [["Sr", "4e", 0, 0.4514, 0.25], ["Co", "4a", 0, 0, 0], ["F", "4e", 0, 0.0664, 0.25], ["F", "8f", 0.0124, 0.2887, 0.9728], ["F", "8f", 0.2151, 0.0189, 0.6098]], "relaxed_in": "r²SCAN+U (U = 2.3 eV on Co)", "starting_structure": "a calculated one from the Alexandria database"}, "values": {"is_altermagnet": true, "largest_spin_moment_within_a_sphere_μB": 3.1, "wave_type": "d", "mean_splitting_in_the_top_1_eV_of_filled_states_eV": 0.019, "mean_splitting_in_the_bottom_1_eV_of_empty_states_eV": 0.014, "largest_splitting_in_those_filled_states_eV": 0.136, "is_clearly_below_other_sorts_of_order": false, "best_other_order_less_best_altermagnet_meV_per_magnetic_atom": 0.0}, "ground_state": {"method": "r²SCAN+U", "program": "dft", "energy_above_hull_meV_per_atom": 0, "magnetic_order": "antiferromagnetic"}, "notes_on_the_results": {"notes": ["In the calculated order, spins are opposed in all of the Co–Co pairs at 3.91 Å. The real crystal's pattern can be another.", "It is an altermagnet, of d-wave type. No translation or inversion takes one spin's atoms to the other's, but a twofold rotation does. So the two spins' bands are split, with a sign that changes across two surfaces through Γ. Of the orders that were searched, the best that isn't an altermagnet lies within 0.5 meV per Co of it, which is too close to rank. That compares the best order of each sort on the structure and k-points of the search's rougher runs, and so leaves out what each gains by relaxing. The two oppose about the same shares of the near pairs of spins, so a list of orders by those shares may show them as one. An order that alternates from cell to cell is no altermagnet. For each of the 5 distinct ways to double the cell, the one that is most like this order was also run, with no atom moved from this order's own relaxed structure. The lowest of those, which alternates across the (110) planes, lies within 0.5 meV per Co of it, which is too close to rank. The energy that is given for the best other order counts the lowest of the doubled cells too.", "The splittings leave out spin–orbit coupling, and are between each band and the same band of the other spin at its k-point. The largest splitting found in the top 1 eV of the filled states is 0.14 eV, between −0.85 and −0.72 eV from the valence top, at the zone-boundary point k = (0.5, 0.5, −0.5). Bands are paired in order of energy, which understates a splitting where they cross. Here k is in the reciprocal axes of the conventional cell.", "The remaining notes are on the crystal's structure and ground state.", "Learned potentials relaxed some other structures of this formula and put them higher, and DFT didn't calculate them, so one may still be lower."]}, "run_times": {"this_property": ["r²SCAN+U single point, 6 runs (spin-polarised): from 18 s (14 atoms, 120 k-points) to 41 s (28 atoms, 60 k-points) on 16 vCPUs (AMD EPYC), summing to 2.7 min."]}}